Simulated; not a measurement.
{"formula": "YTaO4", "space_group": "P2_1/c", "property": "relaxed structure and formation energy", "method": {"name": "r²SCAN", "program": "dft", "known_error": "On oxides and halides in our tests, it missed measured formation enthalpies by 0.07 eV per atom and volumes by 1% on average. Its competing phases and elements may have used any of our builds. Put on one zero, their energies agreed within 0.13 meV per atom in nine of ten, but about one magnetic run in fifty ended in another state."}, "notes": ["A learned potential took the relaxation's first steps, and DFT finished it. No distortion of lower symmetry was looked for, except any that an order of spins or orbitals brings, so the crystal may be unstable against one.", "The values with spin–orbit coupling rest on a further run, with no atom moved. All the others leave it out.", "The hull is built from a list of measured and predicted phases of these elements, in the same method. Most of those were relaxed by a learned potential and then loosely by DFT, which in a few left the potential's cell as it was.", "In our tests the cohesive energies of 22 transition metals missed by 0.4 eV per atom on average, and a compound carries its elements' errors in proportion.", "A label such as O1 counts that element's sites, in the structure's order.", "The formation energy is relative to hcp Y (ferromagnetic in r²SCAN, unlike the real metal; the moments lower that metal by about 40 meV per Y atom), bcc Ta and O₂ molecules.", "In a wide-gap oxide of Ti, V, Nb, Ta, Mo or W, the gap in r²SCAN is typically 0 to 15% below the measured edge of absorption, by our tests."], "structure": {"cell": {"a": 5.847, "b": 4.958, "c": 5.769, "beta": 110.11}, "sites": [["Y", "2a", 0, 0, 0], ["Ta", "2d", 0.5, 0, 0.5], ["O", "4e", 0.1766, 0.1584, 0.3821], ["O", "4e", 0.3793, 0.715, 0.6844]], "relaxed_in": "r²SCAN", "before_relaxation": {"source": "a calculated one from the Alexandria database", "space_group": "P2_1/c", "cell": {"a": 5.906, "b": 5.009, "c": 5.825, "beta": 110.4}, "sites": [["Y", "2a", 0, 0, 0], ["Ta", "2d", 0.5, 0, 0.5], ["O", "4e", 0.1767, 0.1589, 0.3819], ["O", "4e", 0.3795, 0.7144, 0.6841]]}}, "values": {"formation_energy_eV_per_atom": -3.481, "energy_above_hull_meV_per_atom": 83, "cohesive_energy_eV_per_atom": 7.39, "band_gap_eV": 3.27, "gap_is_direct": true, "least_direct_gap_eV": 3.27, "density_g_per_cm3": 7.06, "volume_Å3_per_atom": 13.09, "magnetic_order": "none", "formation_energy_with_spin_orbit_eV_per_atom": -3.478, "band_gap_with_spin_orbit_eV": 3.25, "least_direct_gap_with_spin_orbit_eV": 3.25, "dimensions_of_bonding": 3, "is_polar": false, "nearest_neighbours_Å": {"Ta–O": 1.94, "Y–O": 2.21}, "neighbours": {"Y": "6 O (2 at 2.21, 2 at 2.23 and 2 at 2.36 Å) [YO₆ octahedron, angles 71 to 109°]", "Ta": "6 O (2 at 1.94, 2 at 2.02 and 2 at 2.04 Å) [TaO₆ octahedron, angles 84 to 96°]", "O1": "1 Ta at 1.94 Å and 2 Y at 2.21 and 2.23 Å", "O2": "2 Ta at 2.02 and 2.04 Å (140° apart) and 1 Y at 2.36 Å"}, "shortest_distances_of_other_pairs_Å": {"Y–Ta": 3.33, "Y–Y": 3.8, "Ta–Ta": 3.8}, "lowest_mixture_of_other_formulas": [{"formula": "YTa3O9", "space_group": "P2_1/m", "share_of_atoms": 0.542, "formation_energy_eV_per_atom": -3.311, "structure_is_from": "the Materials Project"}, {"formula": "Y3TaO7", "space_group": "C222_1", "share_of_atoms": 0.458, "formation_energy_eV_per_atom": -3.715, "structure_is_from": "the Materials Project"}], "energy_above_that_mixture_meV_per_atom": 16}, "measured": ["Measured on YTaO4 (C2/c): band gap 5.0 eV (transmittance).", "Measured on YTaO4 (phase not stated): density 7.5 g/cm³ (Nb-activated phosphor).", "Measured on YTaO4 (M' monoclinic, P2/c): formation enthalpy -2067 kJ/mol (powder, 298 K, oxide melt solution calorimetry with literature oxide enthalpies).", "Measured on YTaO4 (phase not stated): optical gap 5.0 eV (luminescence excitation spectrum).", "Measured on YTaO4 (C2/c): optical gap 5.0 eV (single crystal, absorption edge from Tauc plots of polarized transmittance).", "Measured on YTaO4 (phase not stated): optical gap 5.1 eV (undoped, absorption and luminescence spectra).", "Measured on YTaO4 (P2/c): volume 12.22 Å³/atom (diffraction).", "Measured on YTaO4 (P2/c): volume 12.21 Å³/atom (diffraction)."], "notes_on_the_results": {"notes": ["Through its 6 O, Y shares edges with 2 Ta, and corners with 4 Y (Y–O–Y 118°) and 4 Ta. Through its 6 O, Ta shares edges with 2 Y, and corners with 4 Y and 4 Ta (Ta–O–Ta 140°).", "The crystal lies 83 meV per atom above another structure of this formula, a measured one (COD 1535553) in space group P2/c. That structure has a formation energy of −3.563 eV per atom and 12.3 Å³ per atom, and is listed with 12 atoms in its primitive cell. On its own mesh of k-points, that structure's gap is 4.6 eV in r²SCAN.", "No moments survive from a start with parallel spins.", "The band gap is direct, at Γ."]}, "run_times": {"relaxation_and_ground_state": ["The learned potential PET-MAD, first guess at the structure, which DFT may not use (12 atoms): 11 s on 4 vCPUs (AMD EPYC).", "r²SCAN single point, 3 runs (12 atoms): from 6 s (36 k-points) to 13 s (240 k-points) on 4 vCPUs (AMD EPYC), summing to 30 s.", "r²SCAN relaxation (12 atoms, 60 k-points, 5 steps): 11 s on 4 vCPUs (AMD EPYC).", "r²SCAN single point with band energies (12 atoms, 60 k-points, bands at 144 k-points): 8 s on 16 vCPUs (AMD EPYC).", "r²SCAN single point with band energies (12 atoms, 60 k-points, bands at 5 k-points): 7 s on 4 vCPUs (AMD EPYC).", "r²SCAN+SOC single point with band energies (12 atoms, 36 k-points, bands at 12 k-points): 8 s on 16 vCPUs (AMD EPYC).", "Together these used 8.2 vCPU-minutes."]}}